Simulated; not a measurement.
{"formula": "LuNiC2", "space_group": "Amm2", "property": "relaxed structure and ground state", "method": {"name": "LAK", "program": "VASP 6.6.1", "in_general": "The crystal is relaxed with density functional theory in VASP, a plane-wave PAW code, using LAK, a meta-GGA functional, with spin. DFT starts from a learned potential's guess (PET-MAD or PET-OMat) where that lies near the starting structure, and from the starting structure too where the guess goes far. A few collinear magnetic orders are tried wherever a moment survives, and the relaxation keeps the starting symmetry unless such an order lowers it. All this is at 0 K, for perfectly ordered crystals, without zero-point energy, spin–orbit coupling, a Hubbard U or long-range dispersion forces. VASP gives the energies, forces and stresses, and our own optimiser moves the atoms and the cell, with the stress corrected for the finite cutoff."}, "values": {"volume_Å3_per_atom": 11.76, "density_g_per_cm3": 9.1, "formation_energy_eV_per_atom": -0.26, "band_gap_eV": 0.0, "magnetic_order": "none"}, "structure": {"cell": {"a": 3.489, "b": 4.488, "c": 6.006}, "sites": [["Lu", "2a", 0, 0, 0], ["Ni", "2b", 0.5, 0, 0.3908], ["C", "4e", 0.5, 0.1533, 0.6985]], "relaxed_in": "LAK", "starting_structure": "a calculated one from the Materials Project", "before_relaxation": {"space_group": "Amm2", "cell": {"a": 3.448, "b": 4.457, "c": 5.914}, "sites": [["Lu", "2a", 0, 0, 0], ["Ni", "2b", 0.5, 0, 0.3907], ["C", "4e", 0.5, 0.1541, 0.7007]]}}, "notes_on_the_results": {"notes": ["Relaxed LuNiC₂: space group Amm2, 4 atoms in the primitive cell, 11.76 Å³ per atom, 9.10 g/cm³", "Neighbours: Lu has 8 C (4 at 2.61 and 4 at 2.62 Å) and 6 Ni at 2.92 Å. Ni has 4 C (2 at 1.94 and 2 at 1.97 Å) and 6 Lu at 2.92 Å. C has 1 C at 1.38 Å, 2 Ni at 1.94 and 1.97 Å and 4 Lu (2 at 2.61 and 2 at 2.62 Å). The shortest Lu–Lu distance is 3.49 Å and Ni–Ni 3.49 Å.", "Formation energy: −0.260 eV per atom, from hcp Lu (space group P6_3/mmc, ferromagnetic in LAK, unlike the real metal), ferromagnetic fcc Ni (space group Fm-3m) and graphite (space group P6_3/mmc).", "Magnetism: no moments. No lower state came from starting with parallel spins.", "Band gap (LAK): none, so it is a metal. The density of states at the Fermi level, averaged over about 0.1 eV, is 0.22 per eV per atom."]}, "run_times": {"this_calculation": ["VASP, LAK single point, 3 runs (4 atoms, light settings): from 65 s (490 k-points) to 2.1 min (490 k-points, spin-polarised) on 4 vCPUs (AMD EPYC), summing to 4.4 min.", "The learned potential PET-OMat, finite-difference Hessian to precondition DFT's relaxation, 2 runs (4 atoms): 9 s each on 4 vCPUs (AMD EPYC).", "VASP, LAK relaxation (4 atoms, 448 k-points, 4 steps): 6.2 min on 4 vCPUs (AMD EPYC).", "VASP, LAK relaxation (4 atoms, 2,352 k-points, 3 steps): 6.8 min on 16 vCPUs (Intel Xeon).", "VASP, LAK single point with band energies (4 atoms, 972 k-points, bands at 386 k-points): 3.1 min on 16 vCPUs (Intel Xeon).", "Together these used 3.4 vCPU-hours."]}}